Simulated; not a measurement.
{"formula": "Na2LiLaCl6", "space_group": "R3", "property": "refractive index and optical absorption", "method": {"name": "r²SCAN+rVV10 by independent particles, moved to HSE06's gap, without excitons, local fields, phonons or spin–orbit coupling", "program": "dft", "known_error": "In our tests on 54 crystals with direct gaps over 1.2 eV, it missed the refractive index measured below the gap by 3% on average, while Abbe numbers were about a quarter too high, and absorption near the edge was often only half the measured."}, "notes": ["r²SCAN+rVV10 misplaces the f levels of La, so the transitions from or to them are unreliable.", "The onsets rest on HSE06's gap, which is too narrow in such halides, and leave out excitons, which lower a real edge and so take back part of that error. In our tests on five, that gap lay from 1.5 eV under the measured edge of absorption to 0.3 above it.", "The remaining notes are on the crystal's structure and ground state.", "The gap of a halide in r²SCAN+rVV10 is typically 25 to 35% too narrow, by our tests."], "structure": {"cell": {"a": 6.888, "c": 18.47}, "sites": [["Na", "3a", 0, 0, 0], ["Na", "3a", 0, 0, 0.5012], ["Li", "3a", 0, 0, 0.2039], ["La", "3a", 0, 0, 0.7015], ["Cl", "9b", 0.0318, 0.3417, 0.27], ["Cl", "9b", 0.0407, 0.672, 0.7743]], "relaxed_in": "r²SCAN+rVV10", "starting_structure": "a calculated one from the Alexandria database"}, "values": {"refractive_index_at_long_wavelengths": 1.65, "electronic_permittivity": 2.74, "refractive_index_at_589_nm": 1.67, "refractive_index_at_589_nm_by_polarisation": {"across c": 1.68, "along c": 1.67}, "birefringence_at_long_wavelengths": 0.006, "birefringence_at_589_nm": 0.006, "abbe_number": 47, "onset_of_direct_absorption_at_1_per_μm_eV": 6.72, "onset_above_band_gap_eV": 0.14, "onset_of_direct_absorption_at_10_per_μm_eV": 6.81, "direct_absorption_at_589_nm_per_μm": 0, "efficiency_of_an_ideal_solar_cell_0.5_μm_thick_by_direct_absorption_percent": 0.0}, "ground_state": {"method": "r²SCAN+rVV10", "program": "dft", "energy_above_hull_meV_per_atom": 74, "magnetic_order": "none"}, "notes_on_the_results": {"notes": ["Every transition is moved up by 1.45 eV, which makes the least direct gap 6.67 eV, as in HSE06. The band gap in HSE06 is 6.58 eV, and without phonons nothing is absorbed between the two.", "The transition across r²SCAN+rVV10's least direct gap, at Γ, is forbidden or nearly so: its Kane energy 2|p|²/m is under 0.01 eV. The first transition at that point whose mean Kane energy is 1 eV or more lies 0.88 eV higher.", "The polarisations' onsets lie close together: their spread, from where one reaches 1 per μm to where all do, is 0.01 eV.", "Up to 14 eV, the mean ε₂, smoothed by 0.1 eV, has peaks of 1.2 at 7.0 eV, 4.1 at 7.8 eV, 4.4 at 9.8 eV and 3.6 at 13.2 eV."]}, "run_times": {"this_property": ["HSE06 single point with band energies (10 atoms, 25 k-points, bands at 4 k-points): 23 s on 16 vCPUs (Intel Xeon).", "r²SCAN+rVV10 single point with independent-particle optics (10 atoms, 4×4×4 k-mesh, 96 bands, k·p interpolation between the k-points): 69 s on 4 vCPUs (Intel Xeon).", "r²SCAN+rVV10 single point with independent-particle optics (10 atoms, 4×4×4 k-mesh, 1 k-point for the optics, 39 empty bands): 45 s on 4 vCPUs (Intel Xeon).", "Together these used 14 vCPU-minutes."]}}